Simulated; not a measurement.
{"step": "CH3CHCH2* → CH3CCH2* + H*", "face": "Ni₂Al₃(10-11)", "about": "Part of a network of reactions for the thermal atomic layer deposition of Ni2Al3 on itself. The slab was cut from the crystal at rev-vdW-DF2's lattice (a = 4.023, c = 4.895 Å), and is 8.5 Å thick, with its lowest 56% of atoms held and Al outermost. In rev-vdW-DF2 it had the lowest surface energy of 27 endings of 9 low-index faces that aren't polar, each in its smallest cell, at chemical potentials midway between those of the film's equilibria with its two neighbouring solids. In rev-vdW-DF2's tests of this slab with Cl, CO and an adatom, a finer k-mesh than the energies' moved an energy of adsorption by up to 0.01 eV (0.9%), a wider cell (where the site was the same) by 0.01 eV (0.9%), and more held layers by 0.04 eV (2.9%), where the percentages are of those energies' mean size.", "method": "Plane-wave PAW DFT in our DFT code. rev-vdW-DF2 made the structures and vibrations, from starts that learned potentials proposed, and r²SCAN+rVV10, optB88-vdW and RPBE are single points on those structures. optB88-vdW is close kin to rev-vdW-DF2, so their agreement shows little, and RPBE has no dispersion, so it binds large fragments too weakly. A star marks what is adsorbed. Each fragment is alone in its cell on a clean face, where a film that grows is crowded and rough. Energies are electronic, with no zero-point energy unless they say so. The slab is Al60Ni30, with its lowest 50 atoms held, in a cell of 1.21 nm² by 25 Å, with a dipole correction. Its k-mesh is 2×2 shifted for structures and 3×3 for energies, which are extrapolated from a Gaussian smearing of 0.2 eV. Each energy had a search for lower electronic states. rev-vdW-DF2's also tested for a magnet, and the other methods have spin only where it found one. Wavenumbers are with the slab held still, so by the reduced mass the stretch of a bond to one of its atoms is too low, by up to about half where that atom is much the lighter. Reactants and products are each at their lowest found, and apart, from runs that aren't among those timed here. Free molecules and solids were relaxed in rev-vdW-DF2 too, in cells and meshes of their own, and each method has one cutoff for them and the slab. Atoms count as bonded within 1.22 times the sum of their covalent radii plus 0.1 Å, and hollows of different stacking aren't told apart.", "search": "The learned potential PET-MAD began 18 scans and 40 guesses with the bonds half made, and refined the lowest, which it also tried at 24 other places. Another learned potential climbed from 32 copies of the lowest tops. DFT tried 4 of the lowest paths, and a lower one may exist. Moves between sites and conformers are taken to be faster than the step. One calculator jumped between all these structures, which is the likely cause of any warning on its trajectory's energy.", "known_errors": ["Against 15 barriers of small molecules on Ru, Rh, Ir and NiAl, derived from measurements (three are those of functionals that match molecular beams, one of them RPBE), the mean absolute error was 0.41 eV (46% of the mean size) in rev-vdW-DF2, 0.50 (55%) in r²SCAN+rVV10, 0.35 (39%) in optB88-vdW and 0.16 (18%) in RPBE. On average rev-vdW-DF2 put the 7 from the gas 0.56 eV (77%) too low, the 5 splittings on the surface 0.29 eV (31%) too low and the 3 recombinations 0.28 eV (22%) too high. In rev-vdW-DF2, 29 differences between them of over 0.2 eV (0.87 on average) were 58% off, and 86% had the right sign. So rev-vdW-DF2 missed our pass mark (0.2 eV and 25%, with differences under 50% off and 85% right in sign). RPBE met it. Trends between faces are barely tested. No measured case had a halogen, a precursor or a large ligand, or was on Mo or a silicide.", "A random 162 steps were searched again on PET-MAD alone, about three times as hard and from another seed. In rev-vdW-DF2 its top was over 0.1 eV lower (about 14% of a typical barrier) in 24, and that much higher in 11. Only 10 of the lower ones were converged saddles that lead to the products, and those were at most 0.5 eV lower.", "As a test of the program alone, VASP made r²SCAN+rVV10 single points on the same structures for 1099 steps of smaller fragments without spin. Its barriers differed from our DFT code's by a mean 0.004 eV (0.6% of their mean size), and by at most 0.03."], "outcome": "The top is a saddle that was converged on DFT's forces, with a negative curvature along its mode. DFT relaxations from its two sides gave the structures before and after it. Those could stop at 0.05 eV/Å, so either may be a shelf and no true minimum.", "top_above_the_reactants_eV": {"rev-vdW-DF2": 1.23, "r²SCAN+rVV10": 1.28, "optB88-vdW": 1.24, "RPBE": 1.31, "range": "0.08 eV, 6% of their mean size (0.05 eV without RPBE)"}, "top_above_the_free_molecule_eV": {"rev-vdW-DF2": -0.34, "r²SCAN+rVV10": -0.38, "optB88-vdW": -0.4, "RPBE": 0.37, "range": "0.77 eV, 207% of their mean size (0.06 eV without RPBE)", "signs": "differ, but only by RPBE's"}, "reaction_energy_eV": {"rev-vdW-DF2": 0.43, "r²SCAN+rVV10": 0.35, "optB88-vdW": 0.42, "RPBE": 0.64, "range": "0.29 eV, 63% of their mean size (0.08 eV without RPBE)", "signs": "agree"}, "rates": {"about": "By transition-state theory, at kT/h over the highest in free energy of the top and the two sides, with no tunnelling, diffusion or count of equivalent paths. Where two fragments meet, a constant is per site, and is to be multiplied by both coverages. The adsorbate's atoms vibrate harmonically on a rigid slab, with imaginary modes and those under 50 cm⁻¹ raised to that, which understates the entropy of what is loosely bound.", "°C": [200, 300, 400], "forward": {"rev-vdW-DF2_zero_point_change_to_the_top_eV": -0.18, "rev-vdW-DF2_prefactor_over_the_top_at_300_°C_per_s": "7.0e+12", "log10_rate_constant_per_s": {"rev-vdW-DF2": [1.5, 3.6, 5.0], "r²SCAN+rVV10": [1.1, 3.2, 4.7], "optB88-vdW": [1.5, 3.6, 5.0], "RPBE": [0.7, 2.9, 4.5], "range": [0.8, 0.7, 0.5], "range_without_RPBE": [0.4, 0.4, 0.3]}}, "backward": {"rev-vdW-DF2_zero_point_change_to_the_top_eV": 0.0, "rev-vdW-DF2_prefactor_over_the_top_at_300_°C_per_s": "1.2e+13", "log10_rate_constant_per_s": {"rev-vdW-DF2": [4.6, 6.1, 7.1], "r²SCAN+rVV10": [3.2, 5.0, 6.2], "optB88-vdW": [4.4, 5.9, 7.0], "RPBE": [6.0, 7.3, 8.2], "range": [2.8, 2.3, 2.0], "range_without_RPBE": [1.4, 1.1, 0.9]}}, "from_the_gas": {"about": "Of an ideal gas that is trapped at every collision, and then either leaves or takes this step, on 15 sites a nm².", "collisions_per_site_and_s_at_10_Pa": [12000.0, 11000.0, 10000.0], "log10_chance_per_collision": {"rev-vdW-DF2": [-0.2, -0.5, -1.0], "r²SCAN+rVV10": [-0.1, -0.3, -0.7], "optB88-vdW": [0.0, -0.2, -0.6], "RPBE": [-7.1, -6.6, -6.2], "range": [7.1, 6.4, 5.6], "range_without_RPBE": [0.2, 0.3, 0.4]}}}, "in_rev-vdW-DF2": {"apart": {"CH3CHCH2*": "C to 1 Al (×2)", "CH3CCH2*": "C to 2 Al (×2)", "H*": "H to 1 Al"}, "along_the_path": {"before": {"eV_against_the_top_on_the_structures_mesh": -1.21, "parting_C4–H5_Å": 1.11, "bonded": "C to 1 Al (×2)"}, "top": {"eV_against_the_top_on_the_structures_mesh": 0.0, "parting_C4–H5_Å": 1.93, "bonded": "C to 1 Al (×2); H to 1 Al"}, "after": {"eV_against_the_top_on_the_structures_mesh": -0.41, "parting_C4–H5_Å": 3.08, "bonded": "C to 1 Al; H to 1 Al"}}, "at_the_top": {"bonds_to_the_slab_Å": {"C1–Al(s)": [2.17], "C4–Al(s)": [2.03], "H5–Al(s)": [1.67]}, "own_bonds_Å": {"C1–H2": 1.11, "C1–H3": 1.1, "C1–C4": 1.42, "C4–C6": 1.5, "C6–H7": 1.1, "C6–H8": 1.11, "C6–H9": 1.1}, "bader_charge_e": -1.57, "bader_charges_e": {"C1": -0.51, "H2": 0.01, "H3": 0.01, "C4": -0.55, "H5": -0.58, "C6": 0.04, "H7": 0.01, "H8": 0.01, "H9": -0.0}, "work_function_eV": {"clean": 3.87, "with_it": 3.77}, "largest_move_of_a_slab_atom_Å": 0.32, "wavenumbers_cm-1": "599i 110 127 185 232 241 313 400 495 538 623 819 900 974 981 1136 1227 1335 1381 1408 1425 1521 2827 2892 2950 2971 2998", "structure_Å": "C1 0.00 0.00 2.17; H2 0.42 -0.99 1.88; H3 0.49 0.39 3.08; C4 -1.42 -0.01 2.08; H5 -2.01 1.77 1.63; C6 -2.25 0.14 3.32; H7 -1.82 0.86 4.03; H8 -2.26 -0.85 3.82; H9 -3.29 0.42 3.11; Al(s) 0.81 0.38 0.19; Al(s) -1.99 -0.53 0.20; Al(s) -2.51 2.33 0.13"}}, "notes": ["No barrier was sought between the gas and its adsorbed state."], "run_times": ["a search for a fragment's poses with the learned potential PET-MAD (99 atoms): 471 s on 16 vCPUs (AMD EPYC).", "a search for a step's saddles with the learned potential PET-MAD (99 atoms): 642 s on 16 vCPUs (Intel Xeon).", "rev-vdW-DF2 search for a saddle and its ends in our DFT code, with the learned potential PET-MAD choosing the steps, 2 runs (99 atoms): 543 to 1,028 s each on 16 vCPUs (AMD EPYC, Intel Xeon).", "rev-vdW-DF2 relaxation of a slab in our DFT code (90 atoms): 31 s on 16 vCPUs (AMD EPYC).", "rev-vdW-DF2 single point on a slab in our DFT code, with a search for lower electronic states, 3 runs (90 to 99 atoms): 43 to 650 s each on 16 vCPUs (AMD EPYC, Intel Xeon).", "r²SCAN+rVV10 single point on a slab in our DFT code, with a search for lower electronic states, 2 runs (90 to 99 atoms): 135 to 175 s each on 16 vCPUs (AMD EPYC).", "optB88-vdW single point on a slab in our DFT code, with a search for lower electronic states, 2 runs (90 to 99 atoms): 32 to 106 s each on 16 vCPUs (AMD EPYC, Intel Xeon).", "RPBE single point on a slab in our DFT code, with a search for lower electronic states, 2 runs (90 to 99 atoms): 42 to 44 s each on 16 vCPUs (AMD EPYC).", "searches for saddles and their ends with a learned potential, and not DFT (99 atoms): 7 s on one shared H100.", "rev-vdW-DF2 force constants of an adsorbate by finite differences in our DFT code, 2 runs (99 atoms): 377 to 634 s each on 16 vCPUs (AMD EPYC, Intel Xeon)."]}